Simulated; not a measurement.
{"series": "Ions by the loss of Cl from SnEtₙCl, in the gas", "what_changes": "the number of Et ligands, n", "about": "These values are gathered from the members' own records, and the series may have further members that aren't given here. A pair of members is compared in the methods that have both. The methods disagree on it if two put it in opposite orders, each by more than any stated margin, and it's otherwise too close to tell if one is within that margin. Signs are counted likewise. A percentage is null where the mean size is within the margin. Agreement between methods doesn't show that they're right.", "quantities": [{"quantity": "the threshold at 0 K of dissociative attachment, with the electron on what is lost, in eV", "methods_and_checks": ["A threshold is the least energy that an electron has to bring for the parts at rest, with no barrier or resonance calculated, and a negative one means that the step gives out energy. Single points in PySCF, in a triple-zeta basis with diffuse functions (quadruple zeta for CCSD(T)), on ωB97X-D3(BJ) structures, with a shared spin–orbit shift and, unless the value is vertical, zero-point energy. A member may never have been made. Each ion has the lowest form that any start reached. Other isomers weren't searched for, and may lie lower. Thresholds of attachment aren't checked against measurements."], "members": [{"member": "e⁻ + SnCl → Sn + Cl⁻", "note": "One determinant may give only part of the spin–orbit lowering of the free Sn, so thresholds that produce it may be too high.", "ωB97M-V": 0.3, "PBE0-D3(BJ)": 0.37, "r²SCAN-D4": 0.39, "B2GP-PLYP-D3(BJ)": 0.35, "CCSD(T)": 0.28}, {"member": "e⁻ + SnEtCl → SnEt + Cl⁻", "ωB97M-V": 0.41, "PBE0-D3(BJ)": 0.46, "r²SCAN-D4": 0.45, "B2GP-PLYP-D3(BJ)": 0.47, "CCSD(T)": 0.44}, {"member": "e⁻ + SnEt2Cl → SnEt2 + Cl⁻", "ωB97M-V": -0.49, "PBE0-D3(BJ)": -0.36, "r²SCAN-D4": -0.29, "B2GP-PLYP-D3(BJ)": -0.48, "CCSD(T)": -0.51}, {"member": "e⁻ + SnEt3Cl → SnEt3 + Cl⁻", "ωB97M-V": 0.72, "PBE0-D3(BJ)": 0.73, "r²SCAN-D4": 0.65, "B2GP-PLYP-D3(BJ)": 0.76}], "agreement": {"margin": 0.05, "all methods": {"on_each_member's_sign": {"agree": 4, "disagree": 0}, "on_each_pair's_order": {"agree": 6, "disagree": 0}}, "PBE0-D3(BJ) against ωB97M-V": {"on_each_member's_sign": {"agree": 4, "disagree": 0}, "on_each_pair's_order": {"agree": 6, "disagree": 0}, "mean_difference": 0.065, "mean_absolute_difference_as_percent_of_the_mean_size": 13.5, "mean_absolute_difference_in_changes_between_members_as_percent_of_their_mean_size": 10.2}, "r²SCAN-D4 against ωB97M-V": {"on_each_member's_sign": {"agree": 4, "disagree": 0}, "on_each_pair's_order": {"agree": 6, "disagree": 0}, "mean_difference": 0.065, "mean_absolute_difference_as_percent_of_the_mean_size": 20.8, "mean_absolute_difference_in_changes_between_members_as_percent_of_their_mean_size": 23.0}, "B2GP-PLYP-D3(BJ) against ωB97M-V": {"on_each_member's_sign": {"agree": 4, "disagree": 0}, "on_each_pair's_order": {"agree": 6, "disagree": 0}, "mean_difference": 0.04, "mean_absolute_difference_as_percent_of_the_mean_size": 8.3, "mean_absolute_difference_in_changes_between_members_as_percent_of_their_mean_size": 4.3}, "CCSD(T) against ωB97M-V": {"on_each_member's_sign": {"agree": 3, "disagree": 0}, "on_each_pair's_order": {"agree": 3, "disagree": 0}, "mean_difference": -0.00333, "mean_absolute_difference_as_percent_of_the_mean_size": 5.8, "mean_absolute_difference_in_changes_between_members_as_percent_of_their_mean_size": 5.6}}}, {"quantity": "the threshold at 0 K of dissociative ionisation, in eV", "methods_and_checks": ["A threshold is the least energy that an electron has to bring for the parts at rest, with no barrier or resonance calculated, and a negative one means that the step gives out energy. Single points in PySCF, in a triple-zeta basis with diffuse functions (quadruple zeta for CCSD(T)), on ωB97X-D3(BJ) structures, with a shared spin–orbit shift and, unless the value is vertical, zero-point energy. A member may never have been made. Each ion has the lowest form that any start reached. Other isomers weren't searched for, and may lie lower. The check that follows covers only the members that are marked as within it. On 16 measured thresholds of dissociative ionisation (of halomethanes, three hydrides and three carbonyls), ωB97M-V is off by a mean of 0.25 eV (2.1%), which passes the limit of 3% that was set beforehand, as do its trends."], "members": [{"member": "e⁻ + SnCl → Sn⁺ + Cl + 2 e⁻", "ωB97M-V": 10.92, "PBE0-D3(BJ)": 11.04, "r²SCAN-D4": 11.21, "B2GP-PLYP-D3(BJ)": 10.92, "CCSD(T)": 10.94}, {"member": "e⁻ + SnEtCl → SnEt⁺ + Cl + 2 e⁻", "ωB97M-V": 10.65, "PBE0-D3(BJ)": 10.68, "r²SCAN-D4": 10.81, "B2GP-PLYP-D3(BJ)": 10.62, "CCSD(T)": 10.67}, {"member": "e⁻ + SnEt2Cl → SnEt2⁺ + Cl + 2 e⁻", "ωB97M-V": 10.47, "PBE0-D3(BJ)": 10.41, "r²SCAN-D4": 10.5, "B2GP-PLYP-D3(BJ)": 10.38, "CCSD(T)": 10.49}, {"member": "e⁻ + SnEt3Cl → SnEt3⁺ + Cl + 2 e⁻", "ωB97M-V": 10.42, "PBE0-D3(BJ)": 10.33, "r²SCAN-D4": 10.41, "B2GP-PLYP-D3(BJ)": 10.35}], "agreement": {"margin": 0.05, "all methods": {"on_each_member's_sign": {"agree": 4, "disagree": 0}, "on_each_pair's_order": {"agree": 5, "disagree": 0, "too_close_to_tell": 1}}, "PBE0-D3(BJ) against ωB97M-V": {"on_each_member's_sign": {"agree": 4, "disagree": 0}, "on_each_pair's_order": {"agree": 5, "disagree": 0, "too_close_to_tell": 1}, "mean_difference": 0.0, "mean_absolute_difference_as_percent_of_the_mean_size": 0.7, "mean_absolute_difference_in_changes_between_members_as_percent_of_their_mean_size": 42.9}, "r²SCAN-D4 against ωB97M-V": {"on_each_member's_sign": {"agree": 4, "disagree": 0}, "on_each_pair's_order": {"agree": 5, "disagree": 0, "too_close_to_tell": 1}, "mean_difference": 0.118, "mean_absolute_difference_as_percent_of_the_mean_size": 1.2, "mean_absolute_difference_in_changes_between_members_as_percent_of_their_mean_size": 61.3}, "B2GP-PLYP-D3(BJ) against ωB97M-V": {"on_each_member's_sign": {"agree": 4, "disagree": 0}, "on_each_pair's_order": {"agree": 5, "disagree": 0, "too_close_to_tell": 1}, "mean_difference": -0.0475, "mean_absolute_difference_as_percent_of_the_mean_size": 0.4, "mean_absolute_difference_in_changes_between_members_as_percent_of_their_mean_size": 18.5}, "CCSD(T) against ωB97M-V": {"on_each_member's_sign": {"agree": 3, "disagree": 0}, "on_each_pair's_order": {"agree": 3, "disagree": 0}, "mean_difference": 0.02, "mean_absolute_difference_as_percent_of_the_mean_size": 0.2, "mean_absolute_difference_in_changes_between_members_as_percent_of_their_mean_size": 0.0}}}, {"quantity": "the threshold at 0 K of dissociative attachment, with the electron on what remains, in eV", "methods_and_checks": ["A threshold is the least energy that an electron has to bring for the parts at rest, with no barrier or resonance calculated, and a negative one means that the step gives out energy. Single points in PySCF, in a triple-zeta basis with diffuse functions (quadruple zeta for CCSD(T)), on ωB97X-D3(BJ) structures, with a shared spin–orbit shift and, unless the value is vertical, zero-point energy. A member may never have been made. Each ion has the lowest form that any start reached. Other isomers weren't searched for, and may lie lower. Thresholds of attachment aren't checked against measurements."], "members": [{"member": "e⁻ + SnCl → Sn⁻ + Cl", "ωB97M-V": 2.77, "PBE0-D3(BJ)": 2.64, "r²SCAN-D4": 2.6, "B2GP-PLYP-D3(BJ)": 2.73, "CCSD(T)": 2.57}, {"member": "e⁻ + SnEtCl → SnEt⁻ + Cl", "ωB97M-V": 3.12, "PBE0-D3(BJ)": 2.99, "r²SCAN-D4": 2.92, "B2GP-PLYP-D3(BJ)": 3.09, "CCSD(T)": 2.98}, {"member": "e⁻ + SnEt2Cl → SnEt2⁻ + Cl", "ωB97M-V": 2.29, "PBE0-D3(BJ)": 2.3, "r²SCAN-D4": 2.3, "B2GP-PLYP-D3(BJ)": 2.24, "CCSD(T)": 2.16}, {"member": "e⁻ + SnEt3Cl → SnEt3⁻ + Cl", "ωB97M-V": 2.69, "PBE0-D3(BJ)": 2.74, "r²SCAN-D4": 2.67, "B2GP-PLYP-D3(BJ)": 2.67}], "agreement": {"margin": 0.05, "all methods": {"on_each_member's_sign": {"agree": 4, "disagree": 0}, "on_each_pair's_order": {"agree": 5, "disagree": 1}}, "PBE0-D3(BJ) against ωB97M-V": {"on_each_member's_sign": {"agree": 4, "disagree": 0}, "on_each_pair's_order": {"agree": 5, "disagree": 1}, "mean_difference": -0.05, "mean_absolute_difference_as_percent_of_the_mean_size": 2.9, "mean_absolute_difference_in_changes_between_members_as_percent_of_their_mean_size": 26.5}, "r²SCAN-D4 against ωB97M-V": {"on_each_member's_sign": {"agree": 4, "disagree": 0}, "on_each_pair's_order": {"agree": 5, "disagree": 1}, "mean_difference": -0.095, "mean_absolute_difference_as_percent_of_the_mean_size": 3.7, "mean_absolute_difference_in_changes_between_members_as_percent_of_their_mean_size": 30.4}, "B2GP-PLYP-D3(BJ) against ωB97M-V": {"on_each_member's_sign": {"agree": 4, "disagree": 0}, "on_each_pair's_order": {"agree": 6, "disagree": 0}, "mean_difference": -0.035, "mean_absolute_difference_as_percent_of_the_mean_size": 1.3, "mean_absolute_difference_in_changes_between_members_as_percent_of_their_mean_size": 3.9}, "CCSD(T) against ωB97M-V": {"on_each_member's_sign": {"agree": 3, "disagree": 0}, "on_each_pair's_order": {"agree": 3, "disagree": 0}, "mean_difference": -0.157, "mean_absolute_difference_as_percent_of_the_mean_size": 5.7, "mean_absolute_difference_in_changes_between_members_as_percent_of_their_mean_size": 8.4}}}]}